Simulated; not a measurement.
{"material": "amorphous SiO₂/largely crystalline HfO₂ with an oxide layer of 75% Lu and 25% Ga", "family": "dipole layers between amorphous silica and largely crystalline hafnia", "design": {"dopant": "Ga", "codopant": "Lu", "share": 75}, "added_cations_1e14_per_cm2": {"Ga": 1.81, "Lu": 5.44}, "method": "Learned potentials made this structure. NEP89 quenched the two films, and PET-MAD relaxed them, and then, with every mass set to 25 u, melted the middle of the stack at 5000 K, held it at 3200 K for 4.5 ps, cooled it to 1400 K in 9 ps and then to 100 K, and relaxed it. r²SCAN at 500 eV (PAW, Γ point, dipole correction) then relaxed it for up to 12 steps, towards 0.12 eV/Å. Atoms tagged 0 stayed where the potentials put them, and those tagged 2 moved as one body. The undoped stacks' and crystalline oxides' values were calculated beforehand in the DFT code, with the same PAW files. A threshold shift is the vacuum step of a blank, which is the same stack with a layer of HfO₂, less this stack's.", "check_against_measurements": "This method missed its check: for six elements, differences between mean shifts were 0.32 V off, where 0.25 was allowed and predicting no change gives 0.44. That supports a large change's direction, and not its size. The other quantities are unchecked. No measured shift was compared for Ga. No measured shift was compared for Lu.", "limits": "There is no silicon channel, gate metal or fixed charge, and the layer was put at the interface by hand. The potentials have no explicit long-range electrostatics. PET-MAD's energies favour large dipoles more than r²SCAN's do, so it probably exaggerates differences between layers. The slab's free faces can set its gap. The melt's height is fixed by an assumed volume for each oxide, which the added thickness mostly repeats.", "note": "This is one small glass. Its step scatters from glass to glass by 0.6 to 1.2 V, depending on the layer, so only the mean of many is a prediction. A state's shares are as the DFT code divides it among the atoms, and another division would give other shares.", "zero_of_the_shifts": "The blank only adds HfO₂ to HfO₂, which should shift nothing, yet its vacuum step lies 0.26 ± 0.05 V from that of the stack with no layer, for an unknown cause. So the zero of these shifts is unsure by about that much, and those from the blank were mostly more negative than the measured ones. This layer's mean shift is negative from the blank and positive from the stack with no layer, so the calculation doesn't show which way it moves a threshold.", "threshold_shift_of_all_cells_V": {"mean": -0.138, "standard_error": 0.07, "cells": 128, "mean_from_the_stack_with_no_layer": 0.127}, "r2SCAN": {"vacuum_step_hafnia_less_silica_eV": -2.338, "slab_gap_eV": 3.358, "highest_filled_state_shares": {"O": 0.91, "Si": 0.03, "Hf": 0.0, "Lu": 0.06, "Ga": 0.0}, "lowest_empty_state_shares": {"O": 0.48, "Si": 0.0, "Hf": 0.51, "Lu": 0.0, "Ga": 0.01}, "threshold_shift_V": 0.664, "largest_force_left_eV_per_angstrom": 0.115, "dopants": {"Ga": {"effective_coordination_number": 4.19, "oxygen_bond_angstrom": 1.864, "share_of_its_oxygens_on_Si": 0.25, "share_of_its_oxygens_on_Hf": 0.75}, "Lu": {"effective_coordination_number": 4.83, "oxygen_bond_angstrom": 2.175, "share_of_its_oxygens_on_Si": 0.63, "share_of_its_oxygens_on_Hf": 0.52}}, "Si_O_Si_bridges": 40, "oxygens_on_one_Si": 16, "O_O_bonds": 0}, "structure_from_the_learned_potentials": {"cell_angstrom": [10.5, 10.5, 29.0], "elements": "O O O Si O O O Si Si Si O O O O Si O O O O O O O O O O Si Si O O O Si Si O Si O O Si O O O Si Si Si O Si O O Si O O O O O O O O Si O Si O O Si Si O Si O Si Si O Si O O O Hf O O Hf O O Hf O O O Hf O O Hf Hf Hf O O Hf Hf O O O Hf Hf O O O O O O O Hf O Hf Hf Hf O O O O O O O Hf O O Hf O O Hf O Hf O O O Hf Hf O Hf O O O O O O O O Hf Hf O O Lu Lu Lu O Lu O O Lu Lu Ga O O O O O O O Ga O", "tags": "10011101101011011000001010011010111000100000101001110010001011000011011122122111111212222111221121222212211112121222111122112111111121211222212111111111111111111111", "positions_angstrom": [[6.055, 0.854, 11.41], [8.244, 7.063, 5.119], [1.873, 1.411, 6.938], [10.018, 1.928, 12.041], [10.233, 5.932, 13.336], [2.239, 6.202, 10.124], [1.326, 9.439, 7.208], [6.118, 4.752, 10.552], [0.27, 3.158, 9.275], [7.905, 9.722, 8.415], [3.726, 2.606, 14.384], [9.821, 8.393, 6.398], [5.946, 5.855, 11.664], [9.457, 3.143, 12.984], [4.308, 3.884, 6.328], [0.503, 1.067, 12.914], [4.614, 4.04, 10.31], [9.495, 9.501, 8.744], [7.973, 9.884, 5.204], [5.726, 4.216, 5.604], [7.394, 2.097, 5.472], [3.8, 10.243, 7.433], [0.239, 2.502, 10.735], [7.485, 3.846, 7.521], [7.15, 5.419, 9.402], [7.238, 3.66, 5.908], [0.405, 1.994, 6.688], [8.621, 1.25, 11.471], [7.002, 3.388, 10.948], [1.698, 5.361, 7.674], [3.4, 4.206, 14.089], [2.68, 9.256, 8.055], [1.918, 3.481, 9.231], [3.198, 9.547, 11.034], [6.251, 9.053, 12.411], [7.784, 0.582, 7.534], [1.443, 4.853, 6.144], [3.001, 4.612, 5.633], [2.256, 4.461, 15.287], [8.394, 4.509, 5.13], [8.338, 4.94, 8.379], [3.43, 1.327, 7.328], [1.965, 6.646, 8.614], [0.536, 7.417, 8.671], [8.82, 6.116, 14.066], [4.382, 4.26, 7.932], [9.637, 4.351, 9.258], [0.031, 8.687, 7.8], [7.431, 8.528, 7.376], [2.321, 9.632, 9.657], [9.163, 6.334, 15.676], [2.547, 4.325, 12.718], [0.649, 3.451, 6.051], [0.347, 5.81, 5.341], [7.132, 9.629, 9.794], [4.195, 2.248, 6.241], [9.213, 5.822, 5.656], [9.158, 5.789, 7.283], [7.199, 1.988, 11.65], [9.852, 1.128, 5.808], [7.762, 4.854, 13.876], [8.199, 3.29, 13.972], [8.248, 0.815, 5.98], [3.086, 7.684, 7.995], [8.273, 8.459, 5.961], [10.147, 2.132, 8.083], [2.72, 8.394, 13.839], [3.598, 3.489, 9.161], [3.798, 1.894, 8.8], [6.06, 9.714, 10.964], [2.623, 8.408, 12.13], [4.629, 5.195, 14.264], [9.179, 1.027, 21.605], [5.255, 9.864, 22.306], [5.23, 2.315, 19.81], [3.981, 2.721, 23.503], [5.454, 6.184, 21.993], [0.395, 2.288, 19.946], [2.69, 9.861, 19.152], [0.55, 4.298, 19.274], [9.082, 3.519, 18.645], [9.432, 8.009, 21.046], [0.191, 10.24, 19.692], [2.875, 7.747, 23.25], [4.008, 4.814, 17.586], [1.087, 4.397, 21.81], [5.348, 2.651, 21.963], [7.809, 0.984, 23.141], [0.417, 6.393, 21.793], [8.021, 10.153, 19.745], [1.888, 6.662, 20.132], [1.914, 1.101, 18.829], [2.635, 4.4, 23.112], [3.436, 9.702, 23.698], [8.878, 3.777, 21.31], [7.31, 6.732, 20.927], [0.016, 2.595, 22.07], [9.352, 1.128, 19.065], [6.054, 8.132, 22.795], [6.903, 5.972, 23.49], [3.841, 4.304, 21.467], [6.369, 4.37, 21.586], [4.87, 6.152, 19.824], [8.769, 9.505, 23.103], [1.18, 8.342, 22.34], [8.061, 8.251, 15.863], [6.743, 8.755, 17.832], [0.485, 9.491, 16.303], [7.937, 4.998, 19.832], [8.03, 7.606, 22.664], [2.051, 6.956, 14.027], [9.177, 2.654, 23.622], [4.146, 7.867, 17.718], [1.504, 2.73, 23.675], [1.605, 6.155, 23.554], [1.159, 0.738, 22.134], [5.267, 9.39, 20.222], [8.292, 8.215, 19.087], [1.332, 7.834, 16.652], [0.929, 4.731, 17.439], [10.266, 9.834, 21.541], [3.908, 7.774, 21.591], [4.289, 0.232, 15.087], [4.366, 4.14, 19.435], [6.192, 0.041, 23.881], [7.461, 3.105, 17.166], [4.951, 0.301, 17.56], [8.523, 2.966, 15.5], [0.317, 0.844, 17.534], [3.359, 7.961, 19.589], [6.056, 0.382, 19.229], [5.774, 2.802, 16.333], [7.941, 4.298, 22.988], [4.274, 8.364, 14.329], [6.472, 0.923, 21.576], [2.487, 3.309, 19.204], [7.608, 1.355, 18.018], [6.702, 2.736, 23.471], [9.333, 6.03, 23.0], [3.858, 0.925, 21.627], [4.06, 6.012, 23.512], [5.085, 9.102, 16.327], [2.734, 1.12, 23.274], [6.446, 4.306, 18.577], [4.653, 9.204, 10.387], [5.666, 6.316, 17.659], [2.414, 1.056, 13.651], [5.779, 6.792, 13.521], [9.892, 5.728, 20.008], [0.839, 6.113, 15.621], [2.742, 1.974, 17.047], [6.778, 9.763, 15.297], [5.869, 0.21, 13.683], [1.582, 6.01, 12.099], [4.385, 1.692, 16.198], [9.392, 8.704, 17.546], [9.587, 9.249, 15.046], [1.909, 9.623, 14.588], [6.144, 7.258, 15.831], [7.046, 2.221, 13.331], [7.876, 7.399, 13.846], [3.429, 0.294, 12.045], [2.542, 3.871, 17.001], [7.815, 6.395, 18.342]]}, "structure_after_r2SCAN": {"cell_angstrom": [10.5, 10.5, 29.0], "elements": "O O O Si O O O Si Si Si O O O O Si O O O O O O O O O O Si Si O O O Si Si O Si O O Si O O O Si Si Si O Si O O Si O O O O O O O O Si O Si O O Si Si O Si O Si Si O Si O O O Hf O O Hf O O Hf O O O Hf O O Hf Hf Hf O O Hf Hf O O O Hf Hf O O O O O O O Hf O Hf Hf Hf O O O O O O O Hf O O Hf O O Hf O Hf O O O Hf Hf O Hf O O O O O O O O Hf Hf O O Lu Lu Lu O Lu O O Lu Lu Ga O O O O O O O Ga O", "tags": "10011101101011011000001010011010111000100000101001110010001011000011011122122111111212222111221121222212211112121222111122112111111121211222212111111111111111111111", "positions_angstrom": [[5.98, 0.891, 11.279], [8.244, 7.063, 5.119], [1.873, 1.411, 6.938], [9.955, 1.852, 11.945], [10.072, 5.799, 13.163], [2.285, 6.173, 10.095], [1.326, 9.439, 7.208], [6.094, 4.769, 10.478], [0.272, 3.154, 9.259], [7.905, 9.722, 8.415], [3.697, 2.462, 14.221], [9.821, 8.393, 6.398], [5.888, 5.891, 11.562], [9.434, 3.066, 12.914], [4.308, 3.884, 6.328], [0.377, 0.908, 12.799], [4.595, 4.037, 10.3], [9.495, 9.501, 8.744], [7.973, 9.884, 5.204], [5.726, 4.216, 5.604], [7.394, 2.097, 5.472], [3.8, 10.243, 7.433], [0.246, 2.491, 10.716], [7.485, 3.846, 7.521], [7.148, 5.456, 9.368], [7.238, 3.66, 5.908], [0.405, 1.994, 6.688], [8.56, 1.248, 11.308], [6.99, 3.418, 10.871], [1.698, 5.361, 7.674], [3.325, 4.051, 13.912], [2.68, 9.256, 8.055], [1.913, 3.488, 9.225], [3.165, 9.544, 10.986], [6.11, 9.138, 12.398], [7.784, 0.582, 7.534], [1.443, 4.853, 6.144], [3.001, 4.612, 5.633], [2.133, 4.286, 15.074], [8.394, 4.509, 5.13], [8.338, 4.94, 8.379], [3.43, 1.327, 7.328], [1.965, 6.646, 8.614], [0.536, 7.417, 8.671], [8.677, 6.057, 13.885], [4.382, 4.26, 7.932], [9.64, 4.352, 9.264], [0.031, 8.687, 7.8], [7.431, 8.528, 7.376], [2.274, 9.658, 9.632], [9.037, 6.298, 15.483], [2.473, 4.146, 12.544], [0.649, 3.451, 6.051], [0.347, 5.81, 5.341], [7.122, 9.605, 9.794], [4.195, 2.248, 6.241], [9.213, 5.822, 5.656], [9.158, 5.789, 7.283], [7.148, 1.99, 11.521], [9.852, 1.128, 5.808], [7.64, 4.778, 13.744], [8.151, 3.243, 13.858], [8.248, 0.815, 5.98], [3.086, 7.684, 7.995], [8.273, 8.459, 5.961], [10.147, 2.132, 8.083], [2.556, 8.252, 13.713], [3.588, 3.484, 9.152], [3.798, 1.894, 8.8], [5.999, 9.736, 10.914], [2.588, 8.401, 12.049], [4.527, 5.073, 14.117], [9.0, 0.77, 21.397], [5.076, 9.607, 22.098], [5.084, 2.058, 19.601], [3.802, 2.464, 23.296], [5.275, 5.927, 21.785], [0.255, 2.055, 19.771], [2.531, 9.592, 18.934], [0.4, 4.068, 19.068], [8.944, 3.266, 18.459], [9.262, 7.75, 20.844], [0.084, 10.032, 19.514], [2.696, 7.49, 23.042], [3.886, 4.478, 17.345], [0.908, 4.14, 21.602], [5.169, 2.394, 21.755], [7.629, 0.727, 22.933], [0.238, 6.136, 21.585], [7.931, 9.906, 19.622], [1.712, 6.385, 19.917], [1.768, 0.857, 18.685], [2.455, 4.143, 22.905], [3.256, 9.445, 23.49], [8.695, 3.525, 21.111], [7.139, 6.453, 20.744], [-0.163, 2.338, 21.862], [9.214, 0.895, 18.89], [5.875, 7.876, 22.587], [6.724, 5.715, 23.283], [3.662, 4.047, 21.26], [6.19, 4.113, 21.378], [4.708, 5.884, 19.591], [8.59, 9.248, 22.896], [1.001, 8.085, 22.132], [7.926, 8.232, 15.624], [6.581, 8.695, 17.723], [0.353, 9.334, 16.146], [7.771, 4.771, 19.602], [7.85, 7.349, 22.457], [1.858, 6.817, 13.825], [8.998, 2.397, 23.415], [4.022, 7.613, 17.524], [1.324, 2.473, 23.467], [1.426, 5.899, 23.346], [0.98, 0.481, 21.927], [5.112, 9.111, 20.033], [8.126, 8.007, 18.861], [1.168, 7.65, 16.498], [0.783, 4.528, 17.237], [10.087, 9.577, 21.334], [3.729, 7.517, 21.384], [4.073, 0.048, 14.954], [4.214, 3.867, 19.225], [6.013, -0.216, 23.673], [7.333, 2.83, 16.986], [4.739, 0.107, 17.428], [8.488, 2.926, 15.386], [0.184, 0.641, 17.368], [3.198, 7.693, 19.363], [5.947, 0.066, 19.023], [5.746, 2.415, 16.023], [7.762, 4.041, 22.78], [4.064, 8.133, 14.306], [6.293, 0.666, 21.369], [2.328, 3.074, 19.013], [7.486, 1.076, 17.835], [6.523, 2.48, 23.263], [9.154, 5.773, 22.793], [3.679, 0.668, 21.419], [3.88, 5.755, 23.304], [4.912, 8.927, 16.141], [2.555, 0.864, 23.066], [6.306, 4.032, 18.333], [4.61, 9.198, 10.317], [5.478, 6.028, 17.381], [2.277, 0.939, 13.591], [5.626, 6.753, 13.409], [9.715, 5.466, 19.81], [0.689, 5.947, 15.443], [2.539, 1.751, 16.838], [6.576, 9.699, 15.163], [5.688, 0.346, 13.602], [1.417, 5.799, 11.949], [4.229, 1.467, 16.114], [9.223, 8.539, 17.344], [9.446, 9.246, 14.873], [1.737, 9.465, 14.473], [6.06, 7.149, 15.679], [7.013, 2.194, 13.207], [7.755, 7.354, 13.65], [3.392, 0.297, 11.995], [2.357, 3.635, 16.764], [7.6, 6.191, 18.154]]}, "run_times": ["melt and quench of 2 cells with the learned potential PET-MAD, 64 runs (164 atoms): 2,304 to 6,166 s each on 4 vCPUs (AMD EPYC, Intel Xeon).", "r²SCAN relaxation, 128 runs (164 atoms): 111 to 1,505 s each on 16 vCPUs (AMD EPYC, Intel Xeon).", "HSE06 single point, 4 runs (164 atoms): 470 to 1,416 s each on 16 vCPUs (AMD EPYC, Intel Xeon)."]}